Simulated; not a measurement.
{"formula": "SrY2S4", "space_group": "Pnma", "property": "point defect", "of": {"defect": "Ni on Y's site", "site": ["Y", "4c", 0.0666, 0.25, 0.3894]}, "method": {"name": "r²SCAN supercell at one k-point, searched from several starting structures in PBEsol, corrected for its size, and set against HSE06's band edges", "program": "VASP 6.6.1, with our DFT code for the band edges and the permittivity, and pydefect 0.10.1 for the correction", "known_error": "Twenty-nine levels of Ti to Cu, nearly all in tetrahedral semiconductors, were 0.2 eV from measured ones on average, but both in gaps of over 3.5 eV were 0.8 too high; formation energies were 0.5 eV off for Schottky and Frenkel pairs, nearly all in halides, and a like calculation of neutral oxygen vacancies was 0.8 eV off."}, "notes": ["Only the nearest neighbours are listed, so longer bonds may be left out.", "The remaining notes are on the crystal's structure and ground state.", "The gap in r²SCAN is typically 20 to 30% too narrow, by our tests."], "caution": "Some of these results are doubtful; see the notes after them.", "structure": {"cell": {"a": 12.039, "b": 3.992, "c": 14.347}, "sites": [["Sr", "4c", 0.2419, 0.25, 0.162], ["Y", "4c", 0.0666, 0.25, 0.3894], ["Y", "4c", 0.0817, 0.25, 0.8994], ["S", "4c", 0.0866, 0.25, 0.578], ["S", "4c", 0.2933, 0.25, 0.8257], ["S", "4c", 0.3707, 0.25, 0.5275], ["S", "4c", 0.4763, 0.25, 0.2842]], "relaxed_in": "r²SCAN", "starting_structure": "a calculated one from the Materials Project"}, "values": {"stable_charges": null, "transition_levels": null, "formation_energy_with_fermi_level_at_valence_band_top_eV": null, "formation_energy_with_fermi_level_in_mid_gap_eV": null}, "ground_state": {"method": "r²SCAN", "program": "our DFT code", "energy_above_hull_meV_per_atom": 0, "magnetic_order": "none"}, "notes_on_the_results": {"notes": ["Charges from +1 to −3 were calculated, in a supercell of 84 atoms whose images lie 12.0 Å apart. There, at one mean-value k-point, away from Γ, VASP relaxed 24 defect structures with PBEsol, and then, with r²SCAN, the best at each charge that the defect held. A relaxation stops, often at its first step in the second functional, once it is predicted to gain under 4 meV more in the first or 8 meV in the second, and that gain is counted. One that runs out of steps may have up to 50 meV left. The size correction (after Kumagai and Oba) uses a static permittivity of 14.5 to 17.0 by axis. Of two sites it is on the one that is lowest at a charge of −1, by 0.60 eV in PBEsol. Its other charges were started only there, and on another site its levels may differ.", "The band edges are HSE06's, by our DFT code, 2.8 eV apart. Aligned by the mean electrostatic potential, HSE06's valence-band top lies 0.38 eV below r²SCAN's, and its conduction-band bottom 0.14 eV above r²SCAN's, whose gap is 2.24 eV with the supercell's settings. Unless it is said below, a deep level stays put while those edges move, so its depth changes by that edge's shift.", "The defect's levels aren't settled, since at a charge of +1, −2 and −3 a run didn't finish or didn't settle.", "The study goes on without counting those runs of the defect, so none of the numbers below is settled. As the Fermi level rises through the gap, the defect's charge goes from +1 to 0, then −1, then −2. (+1/0) lies 0.42 eV above the valence-band top and 2.35 eV below the conduction-band bottom. (0/−1) lies 0.74 eV above the valence-band top and 2.03 eV below the conduction-band bottom. (−1/−2) lies 2.43 eV above the valence-band top and 0.34 eV below the conduction-band bottom.", "At a charge of −1, with two unpaired electrons and 82% of the atoms' spin on one Ni, it has 4 S at 2.37 to 2.47 Å, where Y had 6 S at 2.72 to 2.77 Å (of which 2 S are now 3.19 Å away), and lies 0.5 Å off the site. At a charge of −2, with one unpaired electron and 88% of the atoms' spin on one Ni, it has 3 S at 2.24 Å, where Y had 6 S at 2.72 to 2.77 Å (of which 3 S are now 3.28 to 3.93 Å away), and lies 1.3 Å off the site. At a charge of 0, with one unpaired electron and 76% of the atoms' spin on one Ni, it has 5 S at 2.34 to 2.45 Å, where Y had 6 S at 2.72 to 2.77 Å (of which 1 S is now 3.25 Å away), and lies 0.4 Å off the site. At a charge of +1, it has 6 S at 2.35 to 2.47 Å, where Y had 6 S at 2.72 to 2.77 Å.", "Formation energy, not settled: 1.31 eV with the Fermi level in mid-gap (1.54 eV at the valence-band top and −0.41 eV at the conduction-band bottom), under the conditions of growth that favour the defect most, with chemical potentials, counted from the elements at 0 K, of −0.82 eV for Ni and −5.80 eV for Y, in equilibrium with solid SrS from the Materials Project, solid Ni₃S₄ from the Materials Project and solid NiS₂ from the Materials Project. Where the energy is below zero, the defect would form until it had moved the Fermi level.", "At a charge of 0 the defect can capture an electron from the conduction-band bottom, which frees 2.03 eV. Its luminescence isn't settled, since its levels aren't, so these numbers are only for information. The atoms then move, by 5.0 amu^½ Å in mass-weighted distance, and give 0.71 eV to phonons, so the emission peaks at 1.32 eV. Of that relaxation, 0.19 eV is the correction for the cell's size, mostly for the ions' polarisation beyond it. The motion and its forces are only those within the cell. By the forces that set off that motion, the phonons' mean energy is 31 meV, and so the Huang–Rhys factor is 22. That makes the band 0.35 eV wide at half its height in the cold, and 0.48 eV at 300 K. The two states' parabolas cross 0.62 eV up, which is the classical barrier to capture without light. Any error in HSE06's gap passes into these energies.", "At a charge of +1, −2 and −3 at least one starting structure didn't settle, or rearranged the whole cell, and is left out. Where Ni has a partly filled d or f shell, its levels are less sure, since r²SCAN misplaces such a shell."]}, "run_times": {"this_property": ["Our DFT code, r²SCAN single point (28 atoms, 12 k-points): 19 s on 4 vCPUs (AMD EPYC).", "Our DFT code, HSE06 single point (28 atoms, 12 k-points): 1.8 min on 32 vCPUs (AMD EPYC).", "Our DFT code, r²SCAN single point with band energies (28 atoms, 32 k-points, bands at 4 k-points): 11 s on 16 vCPUs (AMD EPYC).", "Our DFT code, r²SCAN DFPT Γ-point phonons, permittivity and Born charges with their ground state (28 atoms, 24 k-points, further k-points of its own for the field's response): 2.8 min on 16 vCPUs (AMD EPYC).", "pydefect, finite-size charge corrections, 20 runs: 2 to 4 s each on 4 vCPUs (AMD EPYC), summing to 61 s.", "Its runs, timed or not, include those on the perfect crystal, and any on an element, but not those behind its hull of competing phases."]}}